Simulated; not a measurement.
{"formula": "La2Ru2Ge", "space_group": "C2/c", "property": "Bader charges", "method": {"name": "r²SCAN, with Bader's analysis of the density", "program": "our DFT code", "known_error": "In our tests on over 100 crystals, our DFT code's and VASP's mean charges of an element differed by 0.01 e in the median, and by about 0.3 e at most, in perchlorates, where our DFT code's match a calculation with all the electrons."}, "notes": ["A Bader charge is not an oxidation state: in a salt it's usually smaller, and in an alloy it also counts how the atoms share the space.", "Our own script averages the atoms' charges, and gives any maximum of the density on a bond between two like atoms of a non-metal or metalloid to those atoms.", "Electrons between the atoms, as in an electride, count as an atom's unless the density has a maximum there."], "values": {"mean_charges_e": {"La": 1.28, "Ru": -1.01, "Ge": -0.53}, "mean_basin_volumes_Å3": {"La": 22.0, "Ru": 22.1, "Ge": 21.1}}, "structure": {"cell": {"a": 9.968, "b": 5.74, "c": 7.986, "beta": 106.85}, "sites": [["La", "8f", 0.1438, 0.1525, 0.1439], ["Ru", "8f", 0.135, 0.3469, 0.5194], ["Ge", "4e", 0, 0.6033, 0.25]], "relaxed_in": "r²SCAN", "starting_structure": "a calculated one from the Alexandria database"}, "ground_state": {"method": "r²SCAN", "program": "our DFT code", "energy_above_hull_meV_per_atom": 47, "magnetic_order": "none"}, "run_times": {"this_property": ["Our DFT code, r²SCAN single point with Bader charges (10 atoms, 450 k-points): 19 s on 16 vCPUs (AMD EPYC)."]}}